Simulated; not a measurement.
{"formula": "NiPt4Cu", "space_group": "P4/mmm", "property": "plasma frequency and Fermi velocity", "method": {"name": "r²SCAN", "program": "The DFT code and BoltzTraP2 26.3.1", "known_error": "In our tests on 28 metals, its plasma frequencies missed the measured ones by 13% in the median and were mostly too high, most of all in the magnets Fe and FeSn, at 1.7 and 2.6 times the measured."}, "notes": ["BoltzTraP2 interpolated the bands from 588 irreducible k-points. The sums over the Fermi surface are at 300 K, without spin–orbit coupling. The plasma frequency is Drude's, unscreened. All electrons are taken to have one mean free path λ, which isn't calculated. Correlations that make electrons heavier are left out.", "These are the figures of the magnetic order that is given, and can change much with that order.", "The remaining notes are on the crystal's structure and ground state.", "r²SCAN can give a metal moments that are too large, or that the real one lacks, and can choose the wrong order."], "values": {"plasma_frequency_eV": 6.78, "rms_fermi_velocity_1e5_m_per_s": 6.15, "resistivity_times_mean_free_path_1e-16_ohm_m2": 7.29, "lowest_plasma_frequency_eV": 5.89, "highest_plasma_frequency_eV": 7.18, "resistivity_times_mean_free_path_along_best_axis_1e-16_ohm_m2": 6.45, "resistivity_times_mean_free_path_along_worst_axis_1e-16_ohm_m2": 9.85, "spin_polarisation_of_current_percent": 18}, "structure": {"cell": {"a": 2.741, "c": 11.15}, "sites": [["Ni", "1a", 0, 0, 0], ["Pt", "2g", 0, 0, 0.3392], ["Pt", "2h", 0.5, 0.5, 0.1551], ["Cu", "1d", 0.5, 0.5, 0.5]], "relaxed_in": "r²SCAN", "starting_structure": "a calculated one from the Alexandria database"}, "ground_state": {"method": "r²SCAN", "program": "dft", "energy_above_hull_meV_per_atom": 16, "magnetic_order": "ferromagnetic"}, "notes_on_the_results": {"notes": ["The plasma frequency is 7.18 eV in the ab plane and 5.89 along c, with a root mean square of 6.78.", "The resistivity times λ is 6.45 × 10⁻¹⁶ Ω m² in the ab plane and 9.85 along c, with a harmonic mean of 7.29.", "The mean plasma frequency is 5.19 eV for the majority spin and 4.35 eV for the minority spin, which add in squares. In these sums the two spins have 0.24 and 0.41 states per eV and atom, with root-mean-square velocities of 7.73 and 4.98 × 10⁵ m/s. With one relaxation time, the current's spin polarisation is 18%, in favour of the majority spin."]}, "run_times": {"this_property": ["r²SCAN single point with band energies, 5 runs (6 atoms, 1,296 k-points, spin-polarised): from 12 s (bands at 98 k-points) to 22 s (bands at 320 k-points) on 16 vCPUs (AMD EPYC), summing to 87 s.", "BoltzTraP2, band interpolation and Boltzmann transport, 3 runs (6 atoms): from 53 s (24 bands, 225 irreducible k-points) to 56 s (25 bands, 98 irreducible k-points) on 4 vCPUs (Intel Xeon), summing to 2.7 min.", "Together these used 34 vCPU-minutes."]}}